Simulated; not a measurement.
{"formula": "CrV2Te4", "space_group": "Cm", "property": "Bader charges", "method": {"name": "r²SCAN, with Bader's analysis of the density", "program": "our DFT code", "known_error": "In our tests on over 100 crystals, our DFT code's and VASP's mean charges of an element differed by 0.01 e in the median, and by about 0.3 e at most, in perchlorates, where our DFT code's match a calculation with all the electrons."}, "notes": ["Sites are numbered by element in the order of the structure's list, and are given only where an element's atoms differ by 0.05 e or more.", "A Bader charge is not an oxidation state: in a salt it's usually smaller, and in an alloy it also counts how the atoms share the space.", "Our own script averages the atoms' charges, and gives any maximum of the density on a bond between two like atoms of a non-metal or metalloid to those atoms.", "Electrons between the atoms, as in an electride, count as an atom's unless the density has a maximum there.", "The values leave out spin–orbit coupling.", "The remaining notes are on the crystal's structure and ground state.", "r²SCAN can give a metal moments that are too large, or that the real one lacks, and can choose the wrong order."], "structure": {"cell": {"a": 14.066, "b": 4.03, "c": 7.01, "beta": 119.05}, "sites": [["Cr", "2a", 0, 0, 0], ["V", "2a", 0.2626, 0, 0.276], ["V", "2a", 0.5161, 0, 0.5499], ["Te", "2a", 0.1366, 0, 0.8258], ["Te", "2a", 0.3785, 0, 0.7313], ["Te", "2a", 0.629, 0, 0.3071], ["Te", "2a", 0.8908, 0, 0.2449]], "relaxed_in": "r²SCAN", "starting_structure": "a calculated one from the Materials Project"}, "values": {"mean_charges_e": {"Cr": 0.98, "V": 1.12, "Te": -0.81}, "charges_of_unlike_sites_e": {"Te1": -0.77, "Te2": -0.75, "Te3": -0.83, "Te4": -0.87}, "mean_basin_volumes_Å3": {"Cr": 12.6, "V": 12.5, "Te": 34.0}}, "ground_state": {"method": "r²SCAN", "program": "our DFT code", "energy_above_hull_meV_per_atom": 2, "magnetic_order": "ferromagnetic"}, "run_times": {"this_property": ["Our DFT code, r²SCAN single point with Bader charges (7 atoms, 576 k-points, spin-polarised): 69 s on 16 vCPUs (AMD EPYC)."]}}